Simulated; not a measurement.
{"material": "amorphous SiO₂/largely crystalline HfO₂ with an oxide layer of 75% Tb and 25% P", "family": "dipole layers between amorphous silica and largely crystalline hafnia", "design": {"dopant": "Tb", "codopant": "P", "share": 25}, "added_cations_1e14_per_cm2": {"P": 1.81, "Tb": 5.44}, "method": "Learned potentials made this structure. NEP89 quenched the two films, and PET-MAD relaxed them, and then, with every mass set to 25 u, melted the middle of the stack at 5000 K, held it at 3200 K for 4.5 ps, cooled it to 1400 K in 9 ps and then to 100 K, and relaxed it. r²SCAN in our DFT code at 500 eV (PAW, Γ point, dipole correction) then relaxed it for up to 12 steps, towards 0.12 eV/Å. Atoms tagged 0 stayed where the potentials put them, and those tagged 2 moved as one body. The undoped stacks' and crystalline oxides' values were calculated beforehand in our DFT code, with the same PAW files. A threshold shift is the vacuum step of a blank, which is the same stack with a layer of HfO₂, less this stack's. The learned potential is poor for open 4f shells, so it melted Y in place of Tb, and only the DFT relaxation tells the two apart. There Tb is trivalent, with its 4f electrons held in the core, so their levels are left out of the gap. In trials with P alone, no chain of bonds joined the silica to the hafnia in 3 of 16 cells. The shift of such a cell is that of two separate faces with the oxide between them, and not of a bonded gate stack.", "check_against_measurements": "This method missed its check: for six elements, differences between mean shifts were 0.32 V off, where 0.25 was allowed and predicting no change gives 0.44. That supports a large change's direction, and not its size. The other quantities are unchecked. No measured shift was compared for P. No measured shift was compared for Tb.", "limits": "There is no silicon channel, gate metal or fixed charge, and the layer was put at the interface by hand. The potentials have no explicit long-range electrostatics. PET-MAD's energies favour large dipoles more than r²SCAN's do, so it probably exaggerates differences between layers. The slab's free faces can set its gap. The melt's height is fixed by an assumed volume for each oxide, which the added thickness mostly repeats.", "note": "This is one small glass. Its step scatters from glass to glass by 0.6 to 1.2 V, depending on the layer, so only the mean of many is a prediction. A state's shares are as our DFT code divides it among the atoms, and another division would give other shares.", "caution": "Some of these results are doubtful; see the notes after them.", "zero_of_the_shifts": "The blank only adds HfO₂ to HfO₂, which should shift nothing, yet its vacuum step lies 0.26 ± 0.05 V from that of the stack with no layer, for an unknown cause. So the zero of these shifts is unsure by about that much, and those from the blank were mostly more negative than the measured ones.", "threshold_shift_of_all_cells_V": {"mean": -0.314, "standard_error": 0.079, "cells": 126, "mean_from_the_stack_with_no_layer": -0.048}, "r2SCAN": {"vacuum_step_hafnia_less_silica_eV": -1.628, "slab_gap_eV": 4.25, "highest_filled_state_shares": {"O": 0.95, "Si": 0.03, "Hf": 0.0, "P": 0.0, "Tb": 0.02}, "lowest_empty_state_shares": {"O": 0.42, "Si": 0.0, "Hf": 0.56, "P": 0.0, "Tb": 0.02}, "threshold_shift_V": 0.63, "largest_force_left_eV_per_angstrom": 0.104, "dopants": {"P": {"effective_coordination_number": 3.77, "oxygen_bond_angstrom": 1.531, "share_of_its_oxygens_on_Si": 0.0, "share_of_its_oxygens_on_Hf": 0.71}, "Tb": {"effective_coordination_number": 5.12, "oxygen_bond_angstrom": 2.269, "share_of_its_oxygens_on_Si": 0.5, "share_of_its_oxygens_on_Hf": 0.65}}, "Si_O_Si_bridges": 41, "oxygens_on_one_Si": 14, "O_O_bonds": 0}, "structure_from_the_learned_potentials": {"cell_angstrom": [10.5, 10.5, 30.0], "elements": "O O Si Si Si Si O Si O O O Si O O O O O O O O Si Si Si Si O O O O O O O Si O O O O O O Si O Si O O O Si Si Si Si O O Si Si Si O O O Si O O O O O O Si Si Si O O O O O O Hf O O O Hf O Hf O O Hf Hf O Hf O O O O Hf O Hf Hf O O O O O O O O O O O O O O O O Hf O O Hf Hf O Hf O O O O Hf Hf Hf O Hf Hf Hf Hf O O O O O O Hf O O O O Hf Hf O O Hf O O P O Tb O O O O O O Tb O O Tb O P Tb Tb O O Tb", "tags": "0100001111100111010100100100001000100110110110111110111110110001001100001121112222212221222111221122212121111112122221121212122112112221121121211111111111111111111111", "positions_angstrom": [[1.488, 1.186, 7.144], [3.681, 1.664, 9.886], [5.208, 3.607, 6.488], [2.001, 6.512, 8.709], [0.108, 1.765, 7.838], [2.524, 10.424, 6.918], [10.432, 3.585, 11.396], [8.09, 0.887, 12.219], [2.986, 4.094, 11.102], [4.046, 2.12, 12.475], [7.369, 2.348, 12.205], [10.142, 4.735, 8.138], [2.964, 9.984, 8.437], [7.186, 7.9, 10.793], [4.446, 9.741, 10.595], [6.447, 9.807, 18.576], [0.076, 7.246, 5.344], [9.14, 7.591, 12.979], [6.92, 10.474, 6.357], [4.938, 9.291, 16.545], [5.449, 0.636, 6.69], [6.545, 5.991, 6.63], [3.433, 5.666, 10.976], [3.738, 6.014, 6.353], [5.057, 3.62, 8.104], [6.407, 3.755, 10.273], [7.717, 6.801, 5.874], [5.443, 2.107, 6.011], [2.614, 6.814, 5.52], [1.752, 9.341, 5.986], [2.427, 6.718, 10.221], [5.653, 4.68, 9.168], [9.348, 0.839, 7.329], [1.266, 7.563, 7.713], [4.637, 0.276, 14.142], [9.539, 5.99, 7.318], [3.376, 6.123, 7.938], [1.896, 6.011, 16.556], [9.556, 4.821, 10.877], [9.103, 8.836, 6.459], [3.949, 1.748, 14.06], [0.12, 1.717, 9.468], [10.342, 3.314, 7.358], [9.693, 1.144, 11.994], [6.92, 3.823, 11.809], [9.23, 7.217, 6.274], [3.122, 2.44, 11.183], [4.942, 9.624, 18.146], [4.806, 5.642, 10.171], [9.119, 4.475, 9.361], [0.188, 2.019, 11.071], [4.172, 0.146, 9.316], [2.155, 6.977, 13.227], [8.2, 4.885, 11.779], [10.246, 6.248, 10.982], [1.183, 7.922, 12.298], [10.142, 7.701, 11.746], [7.96, 9.428, 8.554], [1.699, 1.763, 11.562], [7.621, 10.494, 10.96], [6.523, 4.466, 6.062], [3.907, 4.44, 5.925], [3.986, 0.092, 6.171], [8.061, 9.106, 10.186], [1.427, 7.761, 6.096], [8.323, 10.082, 7.127], [2.828, 8.114, 14.193], [2.452, 1.841, 14.693], [5.176, 6.732, 6.163], [1.083, 5.178, 8.749], [6.45, 5.825, 8.28], [5.37, 0.556, 8.31], [7.541, 10.348, 20.171], [1.646, 5.598, 13.791], [7.551, 4.279, 22.833], [7.648, 3.796, 19.574], [5.999, 4.514, 15.111], [9.214, 5.887, 20.989], [7.552, 8.06, 24.212], [0.556, 6.813, 22.631], [4.051, 4.284, 22.843], [5.802, 5.395, 23.116], [4.049, 8.062, 24.218], [8.478, 8.601, 20.043], [5.802, 0.151, 23.125], [0.551, 4.283, 22.842], [9.301, 1.514, 24.605], [5.841, 8.166, 20.805], [2.3, 1.518, 24.612], [4.051, 2.814, 24.236], [5.801, 1.516, 24.602], [0.544, 6.539, 20.511], [7.695, 7.058, 16.748], [9.931, 2.912, 19.781], [2.301, 9.211, 24.649], [2.301, 3.963, 24.656], [5.78, 5.58, 20.917], [6.953, 6.496, 18.592], [9.298, 3.959, 24.654], [0.554, 9.537, 22.832], [4.044, 1.565, 22.649], [1.065, 8.167, 19.636], [2.3, 6.768, 24.596], [2.337, 0.127, 20.892], [7.55, 1.561, 22.647], [7.219, 6.15, 15.06], [2.258, 2.651, 20.546], [4.161, 5.746, 18.856], [3.947, 8.41, 18.816], [4.032, 1.478, 20.49], [10.079, 4.021, 15.447], [4.039, 6.813, 22.632], [0.252, 5.158, 17.085], [0.553, 8.061, 24.217], [5.803, 9.207, 24.644], [2.301, 0.157, 23.13], [7.551, 9.534, 22.826], [6.208, 4.327, 17.066], [9.533, 6.656, 17.034], [4.05, 9.538, 22.833], [4.311, 6.982, 20.492], [0.551, 2.814, 24.237], [0.589, 1.438, 20.544], [9.302, 6.764, 24.584], [7.501, 7.017, 20.514], [9.301, 5.394, 23.116], [2.301, 5.401, 23.121], [5.881, 4.616, 18.924], [9.39, 0.395, 21.013], [5.804, 3.96, 24.655], [5.763, 0.493, 20.993], [0.929, 0.741, 18.672], [5.799, 6.766, 24.583], [0.553, 1.566, 22.65], [7.551, 2.812, 24.233], [0.632, 5.216, 19.021], [4.648, 3.084, 19.477], [9.3, 9.204, 24.642], [8.082, 1.428, 18.848], [6.441, 9.816, 14.877], [9.303, 0.151, 23.126], [2.056, 9.518, 16.935], [7.55, 6.807, 22.629], [2.11, 9.626, 18.908], [3.564, 6.599, 12.331], [5.874, 8.437, 13.633], [9.098, 2.923, 15.891], [4.37, 5.67, 15.401], [2.676, 4.294, 15.189], [1.784, 3.367, 17.128], [9.75, 1.559, 15.902], [7.743, 3.037, 15.275], [9.656, 8.79, 10.618], [7.676, 0.233, 13.641], [9.056, 3.401, 17.52], [1.342, 1.188, 16.49], [6.075, 4.62, 12.935], [7.647, 8.866, 16.075], [7.207, 6.858, 12.713], [2.399, 5.795, 20.95], [8.638, 2.827, 18.988], [3.314, 7.64, 16.251], [2.608, 4.195, 19.11], [3.962, 0.374, 18.68], [4.664, 2.955, 14.874], [4.138, 9.128, 12.57]]}, "structure_after_r2SCAN": {"cell_angstrom": [10.5, 10.5, 30.0], "elements": "O O Si Si Si Si O Si O O O Si O O O O O O O O Si Si Si Si O O O O O O O Si O O O O O O Si O Si O O O Si Si Si Si O O Si Si Si O O O Si O O O O O O Si Si Si O O O O O O Hf O O O Hf O Hf O O Hf Hf O Hf O O O O Hf O Hf Hf O O O O O O O O O O O O O O O O Hf O O Hf Hf O Hf O O O O Hf Hf Hf O Hf Hf Hf Hf O O O O O O Hf O O O O Hf Hf O O Hf O O P O Tb O O O O O O Tb O O Tb O P Tb Tb O O Tb", "tags": "0100001111100111010100100100001000100110110110111110111110110001001100001121112222212221222111221122212121111112122221121212122112112221121121211111111111111111111111", "positions_angstrom": [[1.488, 1.186, 7.144], [3.685, 1.67, 9.846], [5.208, 3.607, 6.488], [2.001, 6.512, 8.709], [0.108, 1.765, 7.838], [2.524, 10.424, 6.918], [10.509, 3.595, 11.381], [8.132, 0.896, 12.18], [2.96, 4.09, 11.057], [4.112, 2.173, 12.404], [7.377, 2.332, 12.158], [10.142, 4.735, 8.138], [2.964, 9.984, 8.437], [7.253, 7.882, 10.74], [4.464, 9.749, 10.593], [6.598, 9.915, 18.451], [0.076, 7.246, 5.344], [9.159, 7.643, 12.956], [6.92, 10.474, 6.357], [5.06, 9.365, 16.443], [5.449, 0.636, 6.69], [6.545, 5.991, 6.63], [3.425, 5.656, 10.967], [3.738, 6.014, 6.353], [5.057, 3.62, 8.104], [6.453, 3.769, 10.242], [7.717, 6.801, 5.874], [5.443, 2.107, 6.011], [2.614, 6.814, 5.52], [1.752, 9.341, 5.986], [2.437, 6.725, 10.218], [5.653, 4.68, 9.168], [9.348, 0.839, 7.329], [1.266, 7.563, 7.713], [4.672, 0.262, 14.036], [9.539, 5.99, 7.318], [3.376, 6.123, 7.938], [2.058, 5.936, 16.565], [9.611, 4.824, 10.889], [9.103, 8.836, 6.459], [4.021, 1.747, 13.971], [0.134, 1.72, 9.465], [10.342, 3.314, 7.358], [9.73, 1.167, 11.986], [6.961, 3.814, 11.773], [9.23, 7.217, 6.274], [3.14, 2.445, 11.141], [5.091, 9.749, 18.03], [4.814, 5.63, 10.189], [9.14, 4.498, 9.38], [0.232, 2.023, 11.06], [4.172, 0.146, 9.316], [2.145, 6.966, 13.248], [8.256, 4.854, 11.792], [10.296, 6.253, 11.015], [1.219, 7.953, 12.314], [10.182, 7.725, 11.74], [7.96, 9.428, 8.554], [1.739, 1.736, 11.547], [7.675, 10.489, 10.932], [6.523, 4.466, 6.062], [3.907, 4.44, 5.925], [3.986, 0.092, 6.171], [8.115, 9.104, 10.164], [1.427, 7.761, 6.096], [8.323, 10.082, 7.127], [2.859, 8.054, 14.234], [2.516, 1.85, 14.575], [5.176, 6.732, 6.163], [1.083, 5.178, 8.749], [6.45, 5.825, 8.28], [5.37, 0.556, 8.31], [7.687, 10.421, 20.064], [1.588, 5.602, 13.798], [7.716, 4.445, 22.689], [7.75, 3.858, 19.502], [6.062, 4.5, 15.027], [9.372, 5.999, 20.859], [7.717, 8.226, 24.068], [0.721, 6.979, 22.487], [4.216, 4.45, 22.699], [5.967, 5.561, 22.972], [4.215, 8.228, 24.074], [8.67, 8.699, 19.904], [5.967, 0.317, 22.981], [0.716, 4.45, 22.698], [9.466, 1.68, 24.461], [6.028, 8.294, 20.644], [2.465, 1.684, 24.468], [4.216, 2.98, 24.092], [5.967, 1.682, 24.458], [0.711, 6.628, 20.37], [7.844, 7.087, 16.589], [10.052, 3.001, 19.613], [2.467, 9.377, 24.505], [2.466, 4.129, 24.512], [5.93, 5.721, 20.78], [7.17, 6.546, 18.452], [9.463, 4.125, 24.51], [0.719, 9.704, 22.688], [4.209, 1.731, 22.505], [1.287, 8.247, 19.532], [2.465, 6.934, 24.452], [2.498, 0.27, 20.765], [7.715, 1.727, 22.503], [7.283, 6.14, 14.962], [2.386, 2.781, 20.339], [4.334, 5.914, 18.676], [4.113, 8.54, 18.719], [4.178, 1.617, 20.35], [10.14, 4.015, 15.324], [4.204, 6.98, 22.488], [0.326, 5.17, 16.954], [0.718, 8.227, 24.073], [5.968, 9.373, 24.5], [2.466, 0.323, 22.986], [7.716, 9.7, 22.682], [6.295, 4.332, 16.975], [9.698, 6.724, 16.8], [4.215, 9.704, 22.689], [4.476, 7.12, 20.355], [0.716, 2.98, 24.093], [0.733, 1.564, 20.394], [9.468, 6.93, 24.44], [7.684, 7.123, 20.37], [9.466, 5.56, 22.972], [2.466, 5.567, 22.977], [6.022, 4.723, 18.812], [9.537, 0.523, 20.88], [5.97, 4.126, 24.511], [5.91, 0.633, 20.853], [1.032, 0.799, 18.55], [5.965, 6.933, 24.439], [0.718, 1.732, 22.506], [7.716, 2.978, 24.089], [0.718, 5.3, 18.889], [4.776, 3.225, 19.351], [9.465, 9.37, 24.498], [8.183, 1.503, 18.733], [6.488, 9.824, 14.802], [9.468, 0.317, 22.982], [2.183, 9.547, 16.847], [7.715, 6.973, 22.485], [2.267, 9.74, 18.795], [3.542, 6.546, 12.347], [5.905, 8.428, 13.583], [9.138, 2.95, 15.789], [4.436, 5.645, 15.306], [2.728, 4.251, 15.078], [1.825, 3.337, 16.995], [9.74, 1.569, 15.847], [7.791, 3.065, 15.156], [9.715, 8.794, 10.585], [7.736, 0.247, 13.601], [9.082, 3.484, 17.399], [1.356, 1.154, 16.341], [6.087, 4.612, 12.872], [7.75, 8.887, 15.944], [7.232, 6.849, 12.656], [2.571, 5.908, 20.793], [8.728, 2.901, 18.878], [3.477, 7.576, 16.274], [2.744, 4.331, 18.882], [4.112, 0.503, 18.538], [4.758, 2.912, 14.822], [4.122, 9.083, 12.555]]}, "notes_on_the_results": {"known_limit": "Where our DFT code holds a lanthanide's 4f shell in the core, it uses pslibrary's PAW files with an added f projector. That projector was set by agreement with VASP, so a repeat in VASP isn't wholly independent. "}, "run_times": ["melt and quench of 2 cells with the learned potential PET-MAD, 64 runs (166 atoms): 2,420 to 5,360 s each on 4 vCPUs (AMD EPYC, Intel Xeon).", "r²SCAN relaxation in our DFT code, 128 runs (166 atoms): 146 to 1,028 s each on 16 vCPUs (AMD EPYC, Intel Xeon).", "HSE06 single point in our DFT code, 4 runs (166 atoms): 544 to 955 s each on 16 vCPUs (AMD EPYC, Intel Xeon)."]}